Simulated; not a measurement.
{"formula": "C7H5F2NO", "space_group": "P2_1", "property": "Bader charges", "method": {"name": "r²SCAN+rVV10, with Bader's analysis of the density", "program": "our DFT code", "known_error": "In our tests on over 100 crystals, our DFT code's and VASP's mean charges of an element differed by 0.01 e in the median, and by about 0.3 e at most, in perchlorates, where our DFT code's match a calculation with all the electrons."}, "notes": ["Sites are numbered by element in the order of the structure's list, and are given only where an element's atoms differ by 0.05 e or more.", "A Bader charge is not an oxidation state: in a salt it's usually smaller, and in an alloy it also counts how the atoms share the space.", "Our own script averages the atoms' charges, and gives any maximum of the density on a bond between two like atoms of a non-metal or metalloid to those atoms.", "The remaining notes are on the crystal's structure and ground state.", "In a crystal of molecules, the gap in r²SCAN+rVV10 was typically 35 to 45% narrower than by G₀W₀ in our tests."], "structure": {"cell": {"a": 4.421, "b": 8.45, "c": 8.301, "beta": 98.02}, "sites": [["C", "2a", 0.0661, 0, 0.2399], ["C", "2a", 0.0965, 0.4495, 0.3696], ["C", "2a", 0.0992, 0.7134, 0.2501], ["C", "2a", 0.1427, 0.164, 0.865], ["C", "2a", 0.1507, 0.9079, 0.7452], ["C", "2a", 0.2146, 0.6006, 0.365], ["C", "2a", 0.272, 0.0155, 0.8637], ["H", "2a", 0.1983, 0.3674, 0.4615], ["H", "2a", 0.2114, 0.105, 0.2364], ["H", "2a", 0.2471, 0.79, 0.7439], ["H", "2a", 0.4604, 0.8788, 0.257], ["H", "2a", 0.4619, 0.9861, 0.9556], ["O", "2a", 0.2118, 0.5094, 0.7633], ["N", "2a", 0.2287, 0.8648, 0.249], ["F", "2a", 0.2493, 0.2651, 0.9849], ["F", "2a", 0.4566, 0.6433, 0.473]], "relaxed_in": "r²SCAN+rVV10", "starting_structure": "a measured one from the Crystallography Open Database"}, "values": {"mean_charges_e": {"C": 0.43, "H": 0.19, "O": -1.25, "N": -1.34, "F": -0.69}, "charges_of_unlike_sites_e": {"C1": 1.53, "C2": 0.03, "C3": 0.48, "C4": 0.49, "C5": -0.01, "C6": 0.51, "C7": 0.02, "H1": 0.09, "H2": 0.1, "H3": 0.11, "H4": 0.51, "H5": 0.12}, "mean_basin_volumes_Å3": {"C": 9.4, "H": 5.3, "O": 16.7, "N": 13.6, "F": 15.1}}, "ground_state": {"method": "r²SCAN+rVV10", "program": "our DFT code", "energy_above_hull_meV_per_atom": 311, "magnetic_order": "none"}, "notes_on_the_results": {"notes": ["The remaining notes are on the crystal's structure and ground state.", "Its volume ends 7% smaller and its cell's c ends 7% shorter than in the measured structure from which it began. The calculation leaves out thermal and zero-point expansion."]}, "run_times": {"this_property": ["Our DFT code, r²SCAN+rVV10 single point with Bader charges (32 atoms, 144 k-points): 22 s on 16 vCPUs (AMD EPYC)."]}}